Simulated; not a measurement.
{"formula": "C5H3N3", "space_group": "P2_12_12_1", "property": "Bader charges", "method": {"name": "r²SCAN+rVV10, with Bader's analysis of the density", "program": "our DFT code", "known_error": "In our tests on over 100 crystals, our DFT code's and VASP's mean charges of an element differed by 0.01 e in the median, and by about 0.3 e at most, in perchlorates, where our DFT code's match a calculation with all the electrons."}, "notes": ["Sites are numbered by element in the order of the structure's list, and are given only where an element's atoms differ by 0.05 e or more.", "A Bader charge is not an oxidation state: in a salt it's usually smaller, and in an alloy it also counts how the atoms share the space.", "Our own script averages the atoms' charges, and gives any maximum of the density on a bond between two like atoms of a non-metal or metalloid to those atoms.", "The remaining notes are on the crystal's structure and ground state.", "In a crystal of molecules, the gap in r²SCAN+rVV10 was typically 35 to 45% narrower than by G₀W₀ in our tests."], "caution": "The crystal's structure or ground state is in some doubt; see the notes after the results.", "structure": {"cell": {"a": 3.696, "b": 8.033, "c": 15.639}, "sites": [["C", "4a", 0.0474, 0.0846, 0.4002], ["C", "4a", 0.0533, 0.5278, 0.4178], ["C", "4a", 0.1163, 0.258, 0.3821], ["C", "4a", 0.1463, 0.5541, 0.7909], ["C", "4a", 0.2363, 0.5733, 0.3439], ["H", "4a", -0.0469, 0.6205, 0.4623], ["H", "4a", -0.0001, 0.5275, 0.7323], ["H", "4a", 0.214, 0.2977, 0.8285], ["N", "4a", -0.0094, 0.9444, 0.4094], ["N", "4a", -0.0087, 0.3689, 0.4378], ["N", "4a", 0.2052, 0.7143, 0.8092]], "relaxed_in": "r²SCAN+rVV10", "starting_structure": "a measured one from the Crystallography Open Database"}, "values": {"mean_charges_e": {"C": 0.68, "H": 0.11, "N": -1.25}, "charges_of_unlike_sites_e": {"C1": 0.99, "C2": 0.57, "C3": 1.3, "C4": 0.55, "C5": -0.01}, "mean_basin_volumes_Å3": {"C": 9.0, "H": 6.2, "N": 17.4}}, "ground_state": {"method": "r²SCAN+rVV10", "program": "our DFT code", "energy_above_hull_meV_per_atom": 335, "magnetic_order": "none"}, "notes_on_the_results": {"notes": ["The remaining notes are on the crystal's structure and ground state.", "Its volume ends 10% smaller and its cell's a ends 7% shorter than in the measured structure from which it began. The calculation leaves out thermal and zero-point expansion."]}, "run_times": {"this_property": ["Our DFT code, r²SCAN+rVV10 single point with Bader charges (44 atoms, 80 k-points): 24 s on 16 vCPUs (AMD EPYC)."]}}